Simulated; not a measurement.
{"formula": "MgRuZn6", "space_group": "C2/m", "property": "relaxed structure and formation energy", "method": {"name": "r²SCAN", "program": "dft", "known_error": "On alloys and other crystals with few anions or none in our tests, it missed measured formation enthalpies by 0.05 eV per atom and volumes by 1.5% on average. Its competing phases and elements may have used any of our builds. Put on one zero, their energies agreed within 0.13 meV per atom in nine of ten, but about one magnetic run in fifty ended in another state."}, "notes": ["A learned potential took the relaxation's first steps, and DFT finished it. No distortion of lower symmetry was looked for, except any that an order of spins or orbitals brings, so the crystal may be unstable against one.", "The hull is built from a list of measured and predicted phases of these elements, in the same method. Most of those were relaxed by a learned potential and then loosely by DFT, which in a few left the potential's cell as it was.", "In our tests the cohesive energies of 22 transition metals missed by 0.4 eV per atom on average, and a compound carries its elements' errors in proportion.", "The states at the Fermi level are averaged over about 0.1 eV.", "A label such as Zn1 counts that element's sites, in the structure's order.", "The formation energy is relative to hcp Mg, hcp Ru and hcp Zn.", "Our list of phases has no other structure of this formula, so none was compared."], "structure": {"cell": {"a": 5.324, "b": 8.552, "c": 5.062, "beta": 97.49}, "sites": [["Mg", "2a", 0, 0, 0], ["Ru", "2b", 0, 0.5, 0], ["Zn", "4i", 0.2607, 0, 0.5154], ["Zn", "8j", 0.1765, 0.2548, 0.7507]], "relaxed_in": "r²SCAN", "before_relaxation": {"source": "a calculated one from the Alexandria database", "space_group": "C2/m", "cell": {"a": 5.411, "b": 8.68, "c": 5.119, "beta": 96.28}, "sites": [["Mg", "2a", 0, 0, 0], ["Ru", "2b", 0, 0.5, 0], ["Zn", "4i", 0.2609, 0, 0.5178], ["Zn", "8j", 0.18, 0.2561, 0.7527]]}}, "values": {"formation_energy_eV_per_atom": -0.099, "energy_above_hull_meV_per_atom": 79, "cohesive_energy_eV_per_atom": 2.2, "band_gap_eV": 0.0, "states_at_fermi_level_per_eV_per_atom": 0.27, "unenhanced_sommerfeld_coefficient_mJ_per_K2_per_mol_of_atoms": 0.63, "density_g_per_cm3": 7.52, "volume_Å3_per_atom": 14.28, "magnetic_order": "none", "dimensions_of_bonding": 3, "is_polar": false, "nearest_neighbours_Å": {"Zn–Zn": 2.54, "Ru–Zn": 2.61, "Mg–Ru": 2.66}, "neighbours": {"Mg": "2 Ru at 2.66 Å and 12 Zn at 2.74 to 2.97 Å", "Ru": "12 Zn at 2.61 to 3.05 Å and 2 Mg at 2.66 Å", "Zn1": "6 Zn at 2.54 to 2.76 Å, 2 Ru at 2.61 and 3.05 Å and 2 Mg at 2.79 and 2.97 Å", "Zn2": "7 Zn at 2.54 to 2.96 Å, 2 Ru at 2.68 and 2.96 Å and 2 Mg at 2.74 and 2.90 Å"}, "lowest_mixture_of_other_formulas": [{"formula": "RuZn6", "space_group": "Fm-3m", "share_of_atoms": 0.625, "formation_energy_eV_per_atom": -0.162, "structure_is_from": "OQMD"}, {"formula": "Mg2RuZn3", "space_group": "R-3m", "share_of_atoms": 0.214, "formation_energy_eV_per_atom": -0.238, "structure_is_from": "Alexandria"}, {"formula": "MgZn2", "space_group": "P6_3/mmc", "share_of_atoms": 0.161, "formation_energy_eV_per_atom": -0.165, "structure_is_from": "the Materials Project"}], "energy_above_that_mixture_meV_per_atom": 79}, "notes_on_the_results": {"notes": ["No lower state came from starting with parallel or opposed spins.", "Its electrons could fill whole bands, but these overlap the next by at least 1.28 eV."]}, "run_times": {"relaxation_and_ground_state": ["The learned potential PET-MAD, first guess at the structure, which DFT may not use (8 atoms): 15 s on 4 vCPUs (AMD EPYC).", "r²SCAN single point, 6 runs (8 atoms): from 8 s (300 k-points, light settings) to 18 s (300 k-points, spin-polarised, light settings) on 4 vCPUs (AMD EPYC), summing to 79 s.", "r²SCAN single point, 6 runs: from 8 s to 16 s (both of those: 16 atoms, 144 k-points, spin-polarised, light settings) on 16 vCPUs (AMD EPYC), summing to 66 s.", "r²SCAN relaxation, 2 runs (8 atoms): 9 s (360 k-points, 6 steps) and 16 s (900 k-points, 4 steps) on 16 vCPUs (AMD EPYC).", "r²SCAN single point with band energies (8 atoms, 448 k-points, bands at 529 k-points): 10 s on 16 vCPUs (Intel Xeon).", "Together these used 33 vCPU-minutes."]}}